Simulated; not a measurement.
{"formula": "Cs3Sn2(SO4)2Cl3", "space_group": "C2/m", "property": "band gap under pressure", "method": {"name": "r²SCAN, from cells of slightly less and more volume with the shape and atoms relaxed, at 0 K", "program": "dft", "known_error": "In our tests of r²SCAN on nine mostly stiff crystals without moments, the gap's dE/d ln V was on average 1.0 eV from the measured one and its dE/dP 7 meV per GPa, though a soft crystal's error per GPa can be many times that."}, "notes": ["The slopes leave out spin–orbit coupling, which can change them.", "The remaining notes are on the crystal's structure and ground state.", "The gap in r²SCAN is typically 20 to 30% too narrow, by our tests."], "values": {"gap_slope_with_pressure_meV_per_GPa": -79.6, "gap_slope_with_log_volume_eV": 1.49, "least_direct_gap_slope_with_log_volume_eV": 1.49, "hydrostatic_bulk_modulus_GPa": 18.8}, "structure": {"cell": {"a": 22.462, "b": 5.24, "c": 7.326, "beta": 97}, "sites": [["Cs", "2a", 0, 0, 0], ["Cs", "4i", 0.2043, 0, 0.2422], ["Sn", "4i", 0.4171, 0, 0.4105], ["S", "4i", 0.1674, 0, 0.7339], ["Cl", "2c", 0, 0, 0.5], ["Cl", "4i", 0.4109, 0, 0.7512], ["O", "4i", 0.1219, 0, 0.8599], ["O", "4i", 0.2287, 0, 0.8274], ["O", "8j", 0.16, 0.2305, 0.6091]], "relaxed_in": "r²SCAN", "starting_structure": "a calculated one from the Open Quantum Materials Database"}, "ground_state": {"method": "r²SCAN", "program": "dft", "energy_above_hull_meV_per_atom": 46, "band_gap_eV": 3.41, "band_gap_with_spin_orbit_eV": 3.37, "magnetic_order": "none"}, "notes_on_the_results": {"notes": ["With 2% less and more volume (steps of 0.02 in ln V), and the shape and atoms relaxed, the pressure changes by +0.40 and −0.36 GPa, which is a bulk modulus of 18.8 GPa. Each 1% of volume changes a by 0.48%, b by 0.17% and c by 0.33%, and the angles too.", "The r²SCAN gap changes by −31 meV when squeezed and by +29 meV when stretched, so dE/d ln V is 1.49 eV and dE/dP is −79.6 meV per GPa.", "The least direct gap changes by −31 meV when squeezed and by +29 meV when stretched, so its dE/d ln V is 1.49 eV and its dE/dP is −79.4 meV per GPa."]}, "run_times": {"this_property": ["r²SCAN relaxation in a fixed cell, 7 runs (18 atoms, 135 k-points): from 19 s (2 steps) to 56 s (6 steps) on 16 vCPUs (Intel Xeon), summing to 4.2 min.", "r²SCAN single point with band energies, 3 runs (18 atoms, 25 k-points, bands at 32 k-points): 10 to 14 s each on 16 vCPUs (Intel Xeon), summing to 37 s.", "Together these used 77 vCPU-minutes."]}}